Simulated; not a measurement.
{"material": "amorphous SiO₂/largely crystalline HfO₂ with an oxide layer of Li, at 3.6×10¹⁴ cations/cm²", "family": "thinner and thicker dipole layers between amorphous silica and largely crystalline hafnia", "design": {"dopant": "Li", "codopant": null, "share": 50, "cations": 4}, "added_cations_1e14_per_cm2": {"Li": 3.63}, "method": "Learned potentials made this structure. NEP89 quenched the two films, and PET-MAD relaxed them, and then, with every mass set to 25 u, melted the middle of the stack at 5000 K, held it at 3200 K for 4.5 ps, cooled it to 1400 K in 9 ps and then to 100 K, and relaxed it. r²SCAN at 500 eV (PAW, Γ point, dipole correction) then relaxed it for up to 12 steps, towards 0.12 eV/Å. Atoms tagged 0 stayed where the potentials put them, and those tagged 2 moved as one body. The undoped stacks' and crystalline oxides' values were calculated beforehand in the DFT code, with the same PAW files. A threshold shift is the vacuum step of a blank, which is the same stack with a layer of HfO₂, less this stack's. The blank's layer has as many cations as this one. What HSE06 adds to the blank is taken from a blank with eight. No cell was tested for whether bonds still join the silica to the hafnia.", "check_against_measurements": "At this dose the method failed its check. With La, Al and Y, mean shifts from the blank were 0.165 V off, where predicting no shift gives 0.166, though the three came out in the measured order. From the stack with no layer, which wasn't the check's zero, they were 0.05 V off. The measured values were interpolated or scaled from other doses, and the other elements and quantities are unchecked at this one. No measured shift was compared for Li.", "limits": "There is no silicon channel, gate metal or fixed charge, and the layer was put at the interface by hand. The potentials have no explicit long-range electrostatics. PET-MAD's energies favour large dipoles more than r²SCAN's do, so it probably exaggerates differences between layers. The slab's free faces can set its gap. The melt's height is fixed by an assumed volume for each oxide, which the added thickness mostly repeats.", "note": "This is one small glass. Its step scatters from glass to glass by 0.6 to 1.2 V, depending on the layer, so only the mean of many is a prediction. A state's shares are as the DFT code divides it among the atoms, and another division would give other shares.", "zero_of_the_shifts": "The blank only adds HfO₂ to HfO₂, which should shift nothing, yet its vacuum step lies 0.21 ± 0.05 V from that of the stack with no layer, for an unknown cause. So the zero of these shifts is unsure by about that much, and those from the blank were mostly more negative than the measured ones.", "threshold_shift_of_all_cells_V": {"mean": -0.721, "standard_error": 0.085, "cells": 127, "mean_from_the_stack_with_no_layer": -0.509}, "r2SCAN": {"vacuum_step_hafnia_less_silica_eV": 0.375, "slab_gap_eV": 4.007, "highest_filled_state_shares": {"O": 0.95, "Si": 0.0, "Hf": 0.05, "Li": 0.0}, "lowest_empty_state_shares": {"O": 0.7, "Si": 0.27, "Hf": 0.0, "Li": 0.03}, "threshold_shift_V": -1.363, "largest_force_left_eV_per_angstrom": 0.064, "dopants": {"Li": {"effective_coordination_number": 3.39, "oxygen_bond_angstrom": 1.953, "share_of_its_oxygens_on_Si": 0.75, "share_of_its_oxygens_on_Hf": 0.5}}, "Si_O_Si_bridges": 43, "oxygens_on_one_Si": 10, "O_O_bonds": 0}, "structure_from_the_learned_potentials": {"cell_angstrom": [10.5, 10.5, 27.0], "elements": "O O O O O O Si O O O O Si O Si O O O O O O Si Si O O O Si O O Si Si O O Si O O O Si Si O O O Si O Si O Si O O O O O Si Si Si O O Si Si O Si O Si O Si O O O Si O O O Si O O O Hf O O O Hf Hf Hf O O O Hf Hf O O O O O O O O O O O Hf O O Hf O Hf O Hf O O Hf Hf O O Hf O O Hf Hf Hf O O O O O Hf Hf Hf O O O O O O Hf O O O Hf Hf O O Hf Hf O O O Li Li Li Li O", "tags": "100011010110110101000100011010111101001101001011100110001101101100100010121122221211212212122221111112212112212121122112222121111212211211122212111111", "positions_angstrom": [[0.042, 4.134, 12.966], [0.661, 9.747, 8.256], [6.392, 0.08, 5.991], [7.056, 6.276, 7.881], [9.311, 1.306, 11.887], [6.596, 4.424, 9.751], [3.548, 4.322, 8.503], [0.833, 0.858, 13.514], [1.014, 5.761, 5.633], [2.469, 8.661, 10.384], [5.535, 2.394, 16.738], [2.032, 4.522, 5.932], [4.228, 6.927, 11.548], [6.504, 9.499, 9.989], [0.21, 8.219, 6.138], [8.864, 2.211, 9.582], [8.786, 9.761, 6.981], [3.503, 5.421, 9.644], [6.623, 9.384, 8.405], [3.448, 2.837, 9.15], [7.683, 5.137, 8.812], [3.838, 8.541, 11.308], [4.848, 4.446, 7.534], [6.923, 8.059, 6.056], [3.56, 4.6, 5.28], [10.315, 6.075, 9.646], [4.846, 4.298, 11.645], [0.083, 6.417, 8.045], [1.728, 9.887, 9.579], [8.781, 2.547, 8.005], [7.343, 8.402, 10.848], [2.368, 4.948, 11.982], [0.486, 0.514, 15.131], [4.037, 9.194, 12.759], [0.452, 0.403, 5.878], [1.158, 2.504, 11.36], [10.4, 6.648, 6.434], [6.131, 1.59, 6.559], [0.476, 4.64, 10.195], [9.446, 8.973, 12.201], [1.228, 3.154, 5.483], [1.011, 4.11, 11.711], [7.602, 1.926, 7.118], [0.953, 1.858, 6.444], [0.254, 7.178, 10.738], [5.069, 4.354, 5.927], [8.729, 5.868, 9.805], [4.97, 9.227, 10.358], [7.049, 2.663, 11.589], [2.431, 1.623, 7.054], [10.278, 2.245, 7.498], [0.425, 1.125, 11.978], [8.054, 1.608, 10.926], [3.51, 1.493, 8.246], [5.62, 2.829, 5.607], [5.017, 1.381, 7.712], [7.847, 8.872, 12.392], [6.465, 4.16, 11.389], [8.871, 6.285, 5.948], [3.737, 5.398, 11.25], [0.876, 0.138, 10.741], [7.275, 6.494, 6.289], [7.085, 7.771, 13.317], [0.047, 7.756, 12.274], [2.263, 4.556, 7.544], [8.531, 4.134, 7.874], [7.164, 0.437, 10.299], [10.399, 9.663, 6.811], [6.222, 5.468, 5.534], [3.064, 0.186, 9.055], [1.347, 8.202, 13.112], [7.186, 9.444, 6.87], [1.851, 0.39, 16.126], [4.021, 10.266, 21.708], [7.173, 9.207, 17.313], [9.059, 8.492, 17.701], [9.258, 2.619, 19.706], [7.518, 7.826, 21.662], [7.524, 10.268, 21.71], [5.769, 3.867, 21.29], [5.583, 4.001, 17.682], [7.52, 1.208, 20.185], [0.646, 6.335, 18.16], [10.083, 4.074, 17.026], [4.019, 2.573, 21.657], [2.266, 5.938, 17.237], [4.024, 6.453, 20.184], [9.271, 0.089, 19.896], [1.256, 5.658, 15.427], [4.018, 5.016, 21.715], [4.43, 9.193, 17.59], [2.264, 2.613, 19.705], [0.524, 5.012, 21.72], [9.266, 7.867, 19.704], [5.773, 0.09, 19.893], [7.597, 1.141, 18.053], [9.394, 7.212, 16.213], [7.643, 6.816, 18.107], [5.729, 7.604, 17.323], [0.361, 9.313, 17.993], [3.359, 4.096, 17.542], [5.773, 9.118, 21.282], [5.766, 2.616, 19.702], [5.731, 0.402, 17.247], [7.519, 5.017, 21.719], [8.426, 5.346, 16.768], [7.171, 5.234, 12.286], [0.514, 2.57, 21.66], [9.268, 3.867, 21.294], [5.592, 9.231, 14.031], [5.772, 5.337, 19.9], [10.342, 9.532, 15.215], [7.521, 6.456, 20.19], [2.161, 7.893, 16.37], [5.518, 0.115, 15.356], [2.274, 9.115, 21.283], [0.524, 6.45, 20.187], [0.201, 3.928, 15.035], [9.917, 6.75, 13.379], [2.28, 7.862, 19.698], [7.513, 2.574, 21.663], [4.028, 7.823, 21.656], [9.272, 5.34, 19.908], [9.18, 2.329, 17.584], [4.02, 1.204, 20.182], [2.313, 9.491, 17.6], [1.831, 2.966, 15.571], [8.727, 4.701, 14.95], [0.545, 1.657, 18.124], [0.529, 7.821, 21.654], [7.667, 3.806, 17.86], [2.272, 5.335, 19.897], [9.272, 9.119, 21.288], [9.942, 1.716, 15.63], [6.27, 5.464, 16.456], [0.522, 10.262, 21.713], [0.555, 7.618, 14.947], [2.332, 2.335, 17.36], [3.742, 1.029, 18.032], [2.269, 0.087, 19.894], [0.52, 1.202, 20.187], [2.27, 3.866, 21.29], [5.457, 7.745, 15.364], [5.773, 7.865, 19.698], [7.069, 10.179, 12.897], [6.506, 6.294, 14.527], [8.809, 5.25, 13.169], [6.492, 6.839, 11.762], [0.419, 2.749, 9.559], [4.112, 6.501, 18.047]]}, "structure_after_r2SCAN": {"cell_angstrom": [10.5, 10.5, 27.0], "elements": "O O O O O O Si O O O O Si O Si O O O O O O Si Si O O O Si O O Si Si O O Si O O O Si Si O O O Si O Si O Si O O O O O Si Si Si O O Si Si O Si O Si O Si O O O Si O O O Si O O O Hf O O O Hf Hf Hf O O O Hf Hf O O O O O O O O O O O Hf O O Hf O Hf O Hf O O Hf Hf O O Hf O O Hf Hf Hf O O O O O Hf Hf Hf O O O O O O Hf O O O Hf Hf O O Hf Hf O O O Li Li Li Li O", "tags": "100011010110110101000100011010111101001101001011100110001101101100100010121122221211212212122221111112212112212121122112222121111212211211122212111111", "positions_angstrom": [[-0.069, 4.221, 12.806], [0.661, 9.747, 8.256], [6.392, 0.08, 5.991], [7.056, 6.276, 7.881], [9.292, 1.312, 11.832], [6.581, 4.417, 9.723], [3.548, 4.322, 8.503], [0.85, 0.957, 13.418], [1.014, 5.761, 5.633], [2.453, 8.636, 10.314], [5.46, 2.616, 16.509], [2.032, 4.522, 5.932], [4.188, 6.944, 11.55], [6.479, 9.554, 9.975], [0.21, 8.219, 6.138], [8.845, 2.218, 9.574], [8.786, 9.761, 6.981], [3.503, 5.441, 9.624], [6.623, 9.384, 8.405], [3.448, 2.837, 9.15], [7.683, 5.137, 8.812], [3.805, 8.55, 11.254], [4.848, 4.446, 7.534], [6.923, 8.059, 6.056], [3.56, 4.6, 5.28], [10.3, 6.103, 9.626], [4.801, 4.284, 11.601], [0.083, 6.417, 8.045], [1.725, 9.888, 9.56], [8.781, 2.547, 8.005], [7.374, 8.489, 10.8], [2.335, 4.96, 11.946], [0.408, 0.678, 15.01], [3.991, 9.308, 12.644], [0.452, 0.403, 5.878], [1.12, 2.548, 11.267], [10.4, 6.648, 6.434], [6.131, 1.59, 6.559], [0.496, 4.679, 10.109], [9.454, 9.079, 12.108], [1.228, 3.154, 5.483], [0.976, 4.147, 11.63], [7.602, 1.926, 7.118], [0.953, 1.858, 6.444], [0.236, 7.246, 10.66], [5.069, 4.354, 5.927], [8.72, 5.872, 9.807], [4.958, 9.178, 10.289], [7.07, 2.741, 11.611], [2.431, 1.623, 7.054], [10.278, 2.245, 7.498], [0.407, 1.17, 11.9], [8.005, 1.638, 10.926], [3.51, 1.493, 8.246], [5.62, 2.829, 5.607], [5.017, 1.381, 7.712], [7.862, 8.978, 12.341], [6.423, 4.205, 11.368], [8.871, 6.285, 5.948], [3.713, 5.412, 11.237], [0.885, 0.162, 10.7], [7.275, 6.494, 6.289], [7.076, 7.906, 13.266], [0.028, 7.841, 12.185], [2.263, 4.556, 7.544], [8.531, 4.134, 7.874], [7.044, 0.546, 10.236], [10.399, 9.663, 6.811], [6.222, 5.468, 5.534], [3.064, 0.186, 9.055], [1.329, 8.302, 13.006], [7.186, 9.444, 6.87], [1.764, 0.573, 15.995], [3.922, 10.516, 21.473], [7.074, 9.435, 17.044], [8.957, 8.713, 17.46], [9.159, 2.87, 19.472], [7.419, 8.076, 21.428], [7.425, 10.519, 21.476], [5.67, 4.118, 21.056], [5.488, 4.203, 17.474], [7.421, 1.459, 19.951], [0.521, 6.566, 17.932], [9.995, 4.295, 16.84], [3.92, 2.824, 21.423], [2.173, 6.117, 17.081], [3.925, 6.704, 19.95], [9.172, 0.34, 19.662], [1.198, 5.828, 15.269], [3.919, 5.267, 21.481], [4.343, 9.421, 17.384], [2.165, 2.864, 19.47], [0.425, 5.263, 21.485], [9.167, 8.118, 19.47], [5.674, 0.341, 19.658], [7.508, 1.358, 17.822], [9.3, 7.395, 16.001], [7.544, 7.055, 17.879], [5.629, 7.825, 17.116], [0.252, 9.527, 17.784], [3.275, 4.291, 17.323], [5.674, 9.369, 21.048], [5.668, 2.867, 19.468], [5.641, 0.631, 17.037], [7.42, 5.268, 21.485], [8.321, 5.555, 16.57], [7.06, 5.354, 12.219], [0.415, 2.821, 21.426], [9.169, 4.118, 21.06], [5.552, 9.415, 13.895], [5.673, 5.588, 19.666], [10.241, 9.703, 15.077], [7.422, 6.707, 19.956], [2.082, 8.072, 16.225], [5.412, 0.342, 15.142], [2.176, 9.366, 21.048], [0.426, 6.701, 19.953], [0.111, 4.118, 14.879], [9.878, 6.842, 13.263], [2.181, 8.113, 19.464], [7.414, 2.825, 21.428], [3.929, 8.074, 21.421], [9.173, 5.591, 19.673], [9.079, 2.554, 17.375], [3.922, 1.455, 19.948], [2.22, 9.662, 17.472], [1.742, 3.143, 15.353], [8.615, 4.838, 14.783], [0.444, 1.884, 17.905], [0.43, 8.072, 21.42], [7.566, 4.03, 17.675], [2.173, 5.586, 19.663], [9.173, 9.37, 21.053], [9.856, 1.895, 15.438], [6.177, 5.676, 16.248], [0.423, 10.513, 21.479], [0.501, 7.786, 14.845], [2.241, 2.526, 17.145], [3.674, 1.268, 17.823], [2.17, 0.338, 19.659], [0.421, 1.453, 19.953], [2.171, 4.117, 21.056], [5.306, 7.925, 15.168], [5.674, 8.116, 19.464], [7.085, 10.314, 12.769], [6.331, 6.406, 14.376], [8.716, 5.394, 13.038], [6.466, 6.971, 11.708], [0.422, 2.796, 9.494], [4.018, 6.723, 17.831]]}, "run_times": ["melt and quench of 2 cells with the learned potential PET-MAD, 64 runs (150 atoms): 2,123 to 4,184 s each on 4 vCPUs (AMD EPYC, Intel Xeon).", "r²SCAN relaxation, 127 runs (150 atoms): 63 to 584 s each on 16 vCPUs (AMD EPYC, Intel Xeon).", "HSE06 single point, 4 runs (150 atoms): 293 to 664 s each on 16 vCPUs (AMD EPYC)."]}